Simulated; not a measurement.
{"formula": "BiVO4", "space_group": "I4_1/amd", "property": "cell", "units": {"volume": "Å³ per atom", "a": "Å", "c": "Å"}, "notes": ["The measured volume is a single paper's, mostly at room temperature, and other papers' can differ from it by 1 or 2%.", "A calculated cell leaves out zero-point and thermal expansion, unless its method names them.", "The starting structure is a measured one from the Crystallography Open Database, with 12 atoms in the primitive cell.", "The ground states with a U are in PBE+U (U = 2.4 eV on V).", "A method without structure_from relaxed the crystal itself. Its time sums all of its runs on this crystal, with any search of magnetic orders. A method with structure_from starts from that ground state, whose runs its time leaves out, and so does one with relaxed_again_from, which then relaxes the crystal by its own method. Runs on elements and free atoms, which many crystals share, are mostly left out too. Machines differ, so like runs' times can differ severalfold. K-points are counted before symmetry."], "calculated": {"the local density approximation": [{"method": "LDA", "program": "our DFT code", "values": {"volume": 13.83, "a": 7.222, "c": 6.362}, "vCPU_hours": 0.038, "longest_run": "Our DFT code, LDA relaxation (12 atoms, 4×4×4 k-mesh, 6 steps): 7 s on 4 vCPUs (AMD EPYC)"}], "GGAs": [{"method": "AM05", "program": "VASP 6.6.1", "values": {"volume": 14.34, "a": 7.33, "c": 6.405}}, {"method": "BLYP", "program": "our DFT code", "values": {"volume": 15.22, "a": 7.471, "c": 6.545}, "vCPU_hours": 0.054, "longest_run": "Our DFT code, BLYP single point (12 atoms, 6×6×6 k-mesh): 10 s on 4 vCPUs (Intel Xeon)"}, {"method": "PBE", "program": "our DFT code", "values": {"volume": 14.77, "a": 7.4, "c": 6.472}, "vCPU_hours": 0.071, "longest_run": "Our DFT code, PBE single point with band energies (12 atoms, 45 k-points, bands at 61 k-points): 17 s on 4 vCPUs (Intel Xeon)"}, {"method": "PBEsol", "program": "our DFT code", "values": {"volume": 14.23, "a": 7.303, "c": 6.405}, "vCPU_hours": 0.05, "longest_run": "Our DFT code, PBEsol single point (12 atoms, 4×4×4 k-mesh, spin-polarised): 9 s on 4 vCPUs (Intel Xeon)"}, {"method": "revPBE", "program": "our DFT code", "values": {"volume": 15.09, "a": 7.468, "c": 6.496}, "vCPU_hours": 0.063, "longest_run": "Our DFT code, revPBE single point with band energies (12 atoms, 45 k-points, bands at 61 k-points): 17 s on 4 vCPUs (Intel Xeon)"}, {"method": "RPBE", "program": "our DFT code", "values": {"volume": 15.21, "a": 7.491, "c": 6.506}, "vCPU_hours": 0.057, "longest_run": "Our DFT code, RPBE single point with band energies (12 atoms, 45 k-points, bands at 40 k-points): 10 s on 4 vCPUs (Intel Xeon)"}], "GGAs with dispersion forces": [{"method": "BEEF-vdW", "program": "VASP 6.6.1", "values": {"volume": 14.97, "a": 7.426, "c": 6.517}}, {"method": "optB86b-vdW", "program": "VASP 6.6.1", "values": {"volume": 14.44, "a": 7.326, "c": 6.458}}, {"method": "optB88-vdW", "program": "VASP 6.6.1", "values": {"volume": 14.57, "a": 7.343, "c": 6.485}}, {"method": "PBE+D3", "program": "our DFT code", "values": {"volume": 14.46, "a": 7.329, "c": 6.459}, "vCPU_hours": 0.047, "longest_run": "Our DFT code, PBE+D3 single point (12 atoms, 4×4×4 k-mesh, spin-polarised): 10 s on 4 vCPUs (Intel Xeon)"}, {"method": "rev-vdW-DF2", "program": "VASP 6.6.1", "values": {"volume": 14.5, "a": 7.336, "c": 6.465}}, {"method": "revPBE+D3", "program": "our DFT code", "values": {"volume": 14.46, "a": 7.323, "c": 6.472}, "vCPU_hours": 0.051, "longest_run": "Our DFT code, revPBE+D3 single point (12 atoms, 6×6×6 k-mesh): 9 s on 4 vCPUs (Intel Xeon)"}, {"method": "rVV10", "program": "VASP 6.6.1", "values": {"volume": 14.82, "a": 7.379, "c": 6.534}}, {"method": "vdW-DF-cx", "program": "VASP 6.6.1", "values": {"volume": 14.33, "a": 7.312, "c": 6.433}}, {"method": "vdW-DF2", "program": "VASP 6.6.1", "values": {"volume": 15.42, "a": 7.476, "c": 6.624}}, {"method": "vdW-DF3-opt2", "program": "VASP 6.6.1", "values": {"volume": 14.43, "a": 7.324, "c": 6.458}}], "meta-GGAs": [{"method": "LAK", "program": "VASP 6.6.1", "values": {"volume": 14.73, "a": 7.362, "c": 6.522}}, {"method": "MS2", "program": "VASP 6.6.1", "values": {"volume": 14.28, "a": 7.312, "c": 6.412}}, {"method": "revTPSS", "program": "VASP 6.6.1", "values": {"volume": 14.48, "a": 7.348, "c": 6.435}}, {"method": "r²SCAN", "program": "our DFT code", "values": {"volume": 14.32, "a": 7.303, "c": 6.441}, "vCPU_hours": 0.054, "longest_run": "Our DFT code, r²SCAN single point with band energies (12 atoms, 4×4×4 k-mesh, bands at 32 k-points): 9 s on 4 vCPUs (Intel Xeon 6975P-C)"}, {"method": "r²SCAN", "program": "VASP 6.6.1", "values": {"volume": 14.33, "a": 7.308, "c": 6.44}}, {"method": "r²SCAN+D3", "program": "our DFT code", "values": {"volume": 14.19, "a": 7.276, "c": 6.432}, "vCPU_hours": 0.052, "longest_run": "Our DFT code, r²SCAN+D3 relaxation (12 atoms, 4×4×4 k-mesh, 6 steps): 10 s on 4 vCPUs (AMD EPYC)"}, {"method": "r²SCAN+D4", "program": "our DFT code", "values": {"volume": 14.21, "a": 7.279, "c": 6.435}, "vCPU_hours": 0.079, "longest_run": "Our DFT code, r²SCAN+D4 single point with band energies (12 atoms, 4×4×4 k-mesh, bands at 32 k-points): 27 s on 4 vCPUs (Intel Xeon)"}, {"method": "r²SCAN+rVV10", "program": "our DFT code", "values": {"volume": 14.17, "a": 7.271, "c": 6.434}, "vCPU_hours": 0.079, "longest_run": "Our DFT code, r²SCAN+rVV10 single point with band energies (12 atoms, 4×4×4 k-mesh, bands at 61 k-points): 19 s on 4 vCPUs (Intel Xeon)"}, {"method": "SCAN", "program": "VASP 6.6.1", "values": {"volume": 14.27, "a": 7.297, "c": 6.434}}], "functionals with a Hubbard U": [{"method": "PBE+U", "program": "our DFT code", "values": {"volume": 14.79, "a": 7.399, "c": 6.482}, "vCPU_hours": 0.063, "longest_run": "Our DFT code, PBE+U single point with band energies (12 atoms, 6×6×6 k-mesh, bands at 39 k-points): 13 s on 4 vCPUs (Intel Xeon)"}], "hybrid functionals": [{"method": "B3LYP", "program": "our DFT code", "values": {"volume": 14.69, "a": 7.377, "c": 6.477}, "vCPU_hours": 0.23, "longest_run": "Our DFT code, B3LYP relaxation (12 atoms, 3×3×3 k-mesh, 6 steps): 25 s on 16 vCPUs (AMD EPYC)"}, {"method": "HSE06", "program": "our DFT code", "values": {"volume": 14.27, "a": 7.311, "c": 6.409}, "vCPU_hours": 0.29, "longest_run": "Our DFT code, r²SCAN single point with band energies (12 atoms, 4×4×4 k-mesh, bands at 17 k-points): 19 s on 4 vCPUs (Intel Xeon)"}, {"method": "HSE06+D3", "program": "our DFT code", "values": {"volume": 13.95, "a": 7.24, "c": 6.387}, "vCPU_hours": 0.32, "longest_run": "Our DFT code, HSE06+D3 relaxation (12 atoms, 3×3×3 k-mesh, 5 steps): 34 s on 16 vCPUs (Intel Xeon)"}, {"method": "HSEsol", "program": "our DFT code", "values": {"volume": 13.93, "a": 7.245, "c": 6.368}, "vCPU_hours": 0.93, "longest_run": "Our DFT code, HSEsol relaxation (12 atoms, 3×3×3 k-mesh, 6 steps): 2.5 min on 16 vCPUs (AMD EPYC)"}, {"method": "PBE0", "program": "our DFT code", "values": {"volume": 14.27, "a": 7.31, "c": 6.41}, "vCPU_hours": 0.38, "longest_run": "Our DFT code, PBE0 relaxation (12 atoms, 3×3×3 k-mesh, 6 steps): 49 s on 16 vCPUs (Intel Xeon)"}, {"method": "r²SCAN0", "program": "our DFT code", "values": {"volume": 14.05, "a": 7.261, "c": 6.398}, "vCPU_hours": 0.43, "longest_run": "Our DFT code, r²SCAN0 relaxation (12 atoms, 3×3×3 k-mesh, 5 steps): 48 s on 16 vCPUs (Intel Xeon)"}, {"method": "r²SCANh", "program": "our DFT code", "values": {"volume": 14.2, "a": 7.285, "c": 6.423}, "vCPU_hours": 0.21, "longest_run": "Our DFT code, r²SCANh relaxation (12 atoms, 3×3×3 k-mesh, 5 steps): 18 s on 16 vCPUs (AMD EPYC)"}]}, "without_a_value": [{"methods": ["OFR2 in VASP"], "why": "Our set-up doesn't run it."}, {"methods": ["AFQMC on the volume, on r²SCAN in our DFT code"], "why": "It ran, and gave no value of this that we count. Its report says: Volume by AFQMC: no value, since the walk, which has no constraint, lost its mean phase in this supercell, so that its energy may be off by more than its error."}]}